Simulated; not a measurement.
{"formula": "UNiGa5", "space_group": "P4/mmm", "property": "electric field gradients and quadrupole couplings", "method": {"name": "r²SCAN", "program": "our DFT code", "known_error": "In our tests on 74 crystals, none a known magnet or with a U, 83 quadrupole couplings lay typically 10% from the measured ones, but small ones can be far off, and in four salts with nearly degenerate d orbitals Fe's Mössbauer splittings were mostly 1.6 to 3 times too large."}, "notes": ["The gradients are for atoms at rest. Vzz is the tensor's principal value of largest size. A coupling is the size of eQVzz/h, for the isotope's tabulated quadrupole moment Q (Stone, IAEA, INDC(NDS)-0833, 2021). A site's number counts its element's sites in the structure's order.", "Spin–orbit coupling is left out, which can move the gradients at and beside U. In our tests it moved some heavy elements' by next to nothing, and Bi's in Bi₂Se₃ by over half.", "The gradient at Ni is less sure than the known error says. In our repeats of gradients over 0.3 × 10²¹ V/m² that passed our other checks, our DFT code's and VASP's sizes differed by over a quarter at 17 of 48 sites of Ni and 12 of 44 of Ir, against 4% of all others.", "The gradients are those of the magnetic state, whose order, uneven filling of the orbitals or slight distortion can give a site a gradient or an asymmetry that the structure's symmetry forbids. Where it makes a site's atoms differ, the largest is given. An NQR line leaves out the hyperfine field of that order, which would split it.", "The remaining notes are on the crystal's structure and ground state.", "A partly filled 5f shell has several states in r²SCAN, and a calculation can end in one that is up to 0.1 eV per atom above the lowest, with another gap and another ranking of the magnetic orders. In our tests, r²SCAN's volumes for metals with moments on uranium ran from 4% too small to 7% too large.", "DFT can miss strong correlation in the 5f bands of uranium, so the real states at the Fermi level may be quite different.", "r²SCAN can give a metal moments that are too large, or that the real one lacks, and can choose the wrong order."], "caution": "Some of these results are doubtful; see the notes after them.", "structure": {"cell": {"a": 4.218, "c": 6.796}, "sites": [["U", "1a", 0, 0, 0], ["Ni", "1b", 0, 0, 0.5], ["Ga", "1c", 0.5, 0.5, 0], ["Ga", "4i", 0, 0.5, 0.3085]], "relaxed_in": "r²SCAN", "starting_structure": "a measured one from the Crystallography Open Database"}, "values": {"sites": {"U": {"Vzz_1e21_V_per_m2": null}, "Ni": {"Vzz_1e21_V_per_m2": -3.32, "asymmetry": 0.0, "isotope": "61Ni", "quadrupole_coupling_size_MHz": 13.0, "highest_NQR_line_MHz": 6.5}, "Ga1": {"Vzz_1e21_V_per_m2": 8.42, "asymmetry": 0.0, "Vzz_axis": "along c", "isotope": "69Ga", "quadrupole_coupling_size_MHz": 34.8, "highest_NQR_line_MHz": 17.4}, "Ga2": {"Vzz_1e21_V_per_m2": 12.6, "asymmetry": 0.18, "Vzz_axis": "at right angles to c", "isotope": "69Ga", "quadrupole_coupling_size_MHz": 51.9, "highest_NQR_line_MHz": 26.1}}}, "ground_state": {"method": "r²SCAN", "program": "our DFT code", "energy_above_hull_meV_per_atom": 0, "magnetic_order": "antiferromagnetic"}, "notes_on_the_results": {"notes": ["In 10²¹ V/m², Vzz comes out as +0.97 (asymmetry 0.00) at U. That isn't given as a value, since the f shell may be partly filled, and this calculation can't be relied on for which of its orbitals are filled.", "By Löwdin's projections, Ga1's p orbital along the axis of Vzz holds 0.57 electrons, and the two across it 0.69 each on average; Ga2's p orbital along the axis of Vzz holds 0.51 electrons, and the two across it 0.76 each on average. These counts move charge from anions to cations, so they compare only between sites with like neighbours, and to about 0.03 electron. In our tests such counts followed large changes of a gradient, but not always those of about 10%.", "At Ni, a coarser mesh of k-points may change the gradient by up to a quarter, or by 0.04 × 10²¹ V/m² where it is small.", "The remaining notes are on the crystal's structure and ground state.", "The ground state's moments on uranium are the spins alone, without the orbital moments that spin–orbit coupling brings. The real moments on uranium, and their order, may be quite different, and in many such metals they vanish."]}, "run_times": {"this_property": ["Our DFT code, r²SCAN single point with electric field gradients, 2 runs (14 atoms, spin-polarised): 30 s (392 k-points) and 90 s (864 k-points) on 16 vCPUs (AMD EPYC).", "Our DFT code, r²SCAN single point (14 atoms, 392 k-points, spin-polarised): 34 s on 16 vCPUs (AMD EPYC).", "Together these used 41 vCPU-minutes."]}}